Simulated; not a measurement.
{"conductor": "Al3Sc (L12)", "boundary": "Σ3 (112)[1-10] symmetric tilt boundary", "disorientation_deg": 60.0, "guest": "Sc in place of Al", "series": ["The resistance that guests add to the Σ3 (112)[1-10] symmetric tilt boundary of Al3Sc (L12)", "The resistance that Sc adds to conductors' grain boundaries"], "method": "Landauer transmission at zero bias between two semi-infinite perfect crystals, from plane-wave PAW DFT in our DFT code, in r²SCAN, PBEsol and LAK (the meta-GGA of Lebeda, Aschebrock and Kümmel), all on one structure. The junction's potential comes from a slab of 236 atoms, with about 15 Å or more of each crystal, k-points that span 38 Å or more, a Gaussian smearing of 0.1 eV and no search for lower electronic states. Each crystal's potential comes from a bulk run of its own. The plane waves fade out smoothly around 330 eV in r²SCAN, 300 eV in PBEsol and 570 eV in LAK. The conductance per area, G, is averaged over the electrons' energies at 300 K, with the atoms at rest, and is summed over 586 inequivalent k-points in r²SCAN, which the program refined. With G₁ and G₂ the perfect crystals' ballistic conductances, the specific resistance is 1/G − (1/G₁ + 1/G₂)/2, a formula that takes the arriving electrons' directions to be randomised. 1 fΩ m² is 10⁻¹⁵ Ω m². Those sizes and methods are of the cell with 1.22 guests per nm². The clean boundary has the same cutoffs, in its own repeat.", "structure_found_by": "The clean boundary is flat, ordered and at 0 K. 9,263 trials on interatomic potentials, ranked by the learned potential PET-MAD, proposed its forms, at the crystal's own composition. r²SCAN relaxed the best in a periodic bicrystal, whose boundaries are about 13 Å apart, and this is the lowest that ended soundly, or the simplest that ties with it. It was then set between two perfect crystals at r²SCAN's lattice, which were held at the offset of that bicrystal's grains, and r²SCAN relaxed the 19 Å between them again, in a slab with about 7 Å or more of each. At 0.61 guests per nm², a learned potential proposed the guest's sites, r²SCAN relaxed 6 of them, and the lowest sound one was taken. Each denser cell starts from that site in a smaller repeat, with no new search, so it needn't be the lowest form at its coverage, and whether it would form wasn't calculated. Every cell was relaxed as a bicrystal with guests at one of its two boundaries, whose grains could part and slide, and then between perfect crystals as the clean one was. The guests are an ordered array, and not a random one. The dilute guest had no moment over 0.1 μB, so no cell has spin.", "tests": "On 15 ordered grain boundaries in 11 conductors, 25 Å of each crystal in the slab changed the resistance by at most 0.5%. Relaxing a region about 10 Å thicker around each of those boundaries changed its resistance by at most 2%. As a second code, SIESTA with TBtrans repeated 200 of our smaller ordered boundaries in PBEsol, on the same structures and by the same formula. Of those, 95 had a guest, and 183 were drawn at random. It gave no result on 2 more. Our DFT code's whole resistance differed from SIESTA's by a median 1.3%, and by at most 20%. In seven null tests, in which the guest was the host's own atom in a shaken supercell, the resistance came within 1.5% of the clean boundary's, and our margin for a real change is twice that. Without the refined run, what the guests add in the main method moved by a median 0.2% of the clean boundary's resistance, and by at most 3%, in 51 cells of 19 cases. A null test at copper's coherent twin was then 3.6% off, so without that run the margin is 7% at a boundary that reflects under a tenth.", "lab_check": "We found no usable measurement of what a known amount of an impurity adds to a boundary's resistance. On elemental metals' clean boundaries this method missed its lab check, as in earlier studies, since real polycrystals resisted up to several times as much.", "the_dilute_site": {"about": "In r²SCAN, PBEsol and RPBE, on r²SCAN's structures, scaled to each method's lattice, at a fixed length and at 0 K. A negative energy favours the boundary over the guest's lowest such site in the bulk. In 20 tests, twice the area moved such an energy by about 0.04 eV on average (3 to 6% of the mean size), and by 0.2 eV at most. The lab check above isn't of these energies.", "sort": "in place of Al", "distance_from_the_boundary's_plane_A": 0.08, "segregation_energy_eV": {"r²SCAN": -1.89, "PBEsol": -1.7, "RPBE": -1.57}}, "by_coverage": [{"guests_per_nm2": 0.61, "guests'_spacing_along_their_rows_and_between_those_A": [13.6, 12.1], "doubts": ["Some of these results are doubtful; see the notes after them."], "results": {"r²SCAN": {"specific_resistance_fOhm_m2": 1.79, "conductance_per_fOhm_m2": 0.2802, "perfect_crystal's_ballistic_conductance_per_fOhm_m2": 0.562, "percent_of_channels_reflected": 50.2, "program's_estimate_of_the_k_sum's_error_in_the_conductance_percent": 0.6}, "PBEsol": {"specific_resistance_fOhm_m2": 1.75, "conductance_per_fOhm_m2": 0.2843, "perfect_crystal's_ballistic_conductance_per_fOhm_m2": 0.564, "percent_of_channels_reflected": 49.6, "program's_estimate_of_the_k_sum's_error_in_the_conductance_percent": 0.6}, "LAK": {"specific_resistance_fOhm_m2": 1.8, "conductance_per_fOhm_m2": 0.2795, "perfect_crystal's_ballistic_conductance_per_fOhm_m2": 0.561, "percent_of_channels_reflected": 50.2, "program's_estimate_of_the_k_sum's_error_in_the_conductance_percent": 0.6}}, "clean_boundary's_specific_resistance_fOhm_m2": {"r²SCAN": 1.78, "PBEsol": 1.74, "LAK": 1.77}, "added_resistance_fOhm_m2": {"r²SCAN": 0.01, "PBEsol": 0.01, "LAK": 0.02}, "added_as_percent_of_the_clean": {"r²SCAN": 1, "PBEsol": 1, "LAK": 1}, "agreement": "The change is within our margin of 3% in every method.", "in_r²SCAN": {"guest's_neighbours_within_1.25_times_its_shortest_bonds_A": {"Al": [2.88, 2.88, 2.89, 2.89, 2.94, 2.94, 3.12, 3.2, 3.2, 3.6, 3.6], "Sc": [2.99, 2.99]}, "widening_over_the_clean_boundary_A": 0.01, "grains'_slide_from_the_start_A": 0.09, "largest_change_in_a_distance_under_3.5_A_from_the_start_A": 0.03, "guest's_Bader_charge_e": 1.22}, "notes_on_the_results": {"doubts": ["In r²SCAN and PBEsol and LAK this cell or the clean one lacks the second, refined self-consistent run, so their difference is less sure.", "In the transmission's longer slab r²SCAN leaves a force of 0.10 eV/Å on a relaxed atom."]}}, {"guests_per_nm2": 1.22, "guests'_spacing_along_their_rows_and_between_those_A": [7.1, 11.6], "doubts": ["Some of these results are doubtful; see the notes after them."], "results": {"r²SCAN": {"specific_resistance_fOhm_m2": 1.82, "conductance_per_fOhm_m2": 0.2783, "perfect_crystal's_ballistic_conductance_per_fOhm_m2": 0.563, "percent_of_channels_reflected": 50.5, "program's_estimate_of_the_k_sum's_error_in_the_conductance_percent": 0.6}, "PBEsol": {"specific_resistance_fOhm_m2": 1.79, "conductance_per_fOhm_m2": 0.281, "perfect_crystal's_ballistic_conductance_per_fOhm_m2": 0.564, "percent_of_channels_reflected": 50.2, "program's_estimate_of_the_k_sum's_error_in_the_conductance_percent": 0.7}, "LAK": {"specific_resistance_fOhm_m2": 1.82, "conductance_per_fOhm_m2": 0.278, "perfect_crystal's_ballistic_conductance_per_fOhm_m2": 0.562, "percent_of_channels_reflected": 50.5, "program's_estimate_of_the_k_sum's_error_in_the_conductance_percent": 0.6}}, "clean_boundary's_specific_resistance_fOhm_m2": {"r²SCAN": 1.78, "PBEsol": 1.74, "LAK": 1.77}, "added_resistance_fOhm_m2": {"r²SCAN": 0.04, "PBEsol": 0.05, "LAK": 0.04}, "added_as_percent_of_the_clean": {"r²SCAN": 2, "PBEsol": 3, "LAK": 2}, "agreement": "The change is within our margin of 3% in every method.", "in_r²SCAN": {"guest's_neighbours_within_1.25_times_its_shortest_bonds_A": {"Al": [2.88, 2.88, 2.89, 2.89, 2.94, 2.95, 3.08, 3.18, 3.18], "Sc": [2.99, 2.99]}, "widening_over_the_clean_boundary_A": 0.0, "grains'_slide_from_the_start_A": 0.23, "largest_change_in_a_distance_under_3.5_A_from_the_start_A": 0.14, "guest's_Bader_charge_e": 1.24}, "notes_on_the_results": {"doubts": ["In r²SCAN and PBEsol and LAK this cell or the clean one lacks the second, refined self-consistent run, so their difference is less sure.", "In the transmission's longer slab r²SCAN leaves a force of 0.10 eV/Å on a relaxed atom."]}}], "the_boundary": {"about": "In r²SCAN, for the clean boundary in the periodic bicrystal. A bond joins unlike atoms within 3.61 Å. An atom is disturbed if its neighbours lie, as a root mean square, over a tenth of the shortest bond from their places in either grain.", "lattice_constants_A": [4.087, 4.087, 4.087], "energy_J_m2": 0.94, "excess_volume_A3_per_A2": 0.29, "repeat's_area_A2": 81.8, "the_boundary's_plane_is": "no mirror or glide plane", "disturbed_atoms_per_nm2": 31.8, "net_bonds_missing_per_nm2": 4.9, "shortest_distances_A": {"bicrystal": {"Al–Al": 2.67, "Al–Sc": 2.76, "Sc–Sc": 3.05}, "bulk": {"Al–Al": 2.89, "Al–Sc": 2.89, "Sc–Sc": 4.09}}}, "structure_at_1.22_guests_per_nm2": {"guest's_place_among_the_atoms_between_counted_from_0": 44, "repeat_in_the_plane_A": [[11.5587, 0.0, 0.0], [0.0, 7.0782, 0.0]], "lower_crystal": {"fills_the_heights_below_A": 3.107, "vectors_A": [[5.7793, 0.0, 0.0], [0.0, 7.0782, 0.0], [-2.8897, 2.3594, 1.6684]], "atoms_A": [["Sc", 5.779, 2.248, 6.027], ["Al", 4.334, 2.248, 8.53], ["Al", 7.224, 2.248, 8.53], ["Al", 5.779, 4.608, 7.695]]}, "atoms_between_A": [["Al", 1.449, 2.252, 3.521], ["Al", 4.33, 2.252, 3.521], ["Al", 7.228, 2.252, 3.521], ["Al", 10.109, 2.252, 3.521], ["Al", 0.0, 6.96, 4.362], ["Al", 5.779, 6.96, 4.362], ["Sc", 8.669, 6.963, 4.356], ["Sc", 2.89, 6.963, 4.356], ["Al", 10.117, 4.608, 5.203], ["Al", 1.442, 4.608, 5.203], ["Al", 4.337, 4.608, 5.203], ["Al", 7.221, 4.608, 5.203], ["Al", 8.669, 2.248, 6.016], ["Al", 2.89, 2.248, 6.016], ["Sc", 5.779, 2.242, 6.022], ["Sc", 0.0, 2.242, 6.022], ["Al", 1.445, 6.951, 6.858], ["Al", 10.113, 6.951, 6.859], ["Al", 4.334, 6.951, 6.858], ["Al", 7.225, 6.951, 6.859], ["Al", 0.0, 4.598, 7.727], ["Al", 5.779, 4.598, 7.727], ["Sc", 2.89, 4.602, 7.738], ["Sc", 8.669, 4.603, 7.738], ["Al", 10.118, 2.232, 8.501], ["Al", 1.44, 2.232, 8.501], ["Al", 7.22, 2.232, 8.501], ["Al", 4.339, 2.232, 8.501], ["Sc", 0.0, 6.953, 9.352], ["Sc", 5.779, 6.953, 9.352], ["Al", 2.889, 6.948, 9.367], ["Al", 8.669, 6.948, 9.367], ["Al", 1.465, 4.644, 10.317], ["Al", 10.094, 4.644, 10.317], ["Al", 7.244, 4.644, 10.317], ["Al", 4.315, 4.644, 10.316], ["Sc", 2.89, 2.252, 10.906], ["Sc", 8.669, 2.253, 10.906], ["Al", 5.779, 2.271, 10.955], ["Al", 0.0, 2.271, 10.956], ["Al", 1.506, 6.941, 11.885], ["Al", 10.053, 6.941, 11.885], ["Al", 4.274, 6.941, 11.885], ["Al", 7.285, 6.94, 11.885], ["Sc", 5.78, 4.68, 12.871], ["Sc", 0.0, 4.68, 12.871], ["Al", 4.335, 2.214, 13.259], ["Al", 7.224, 2.214, 13.259], ["Al", 1.445, 2.214, 13.259], ["Al", 10.114, 2.214, 13.259], ["Sc", 2.89, 4.682, 13.645], ["Sc", 8.669, 4.682, 13.646], ["Al", 10.174, 6.939, 14.632], ["Al", 1.386, 6.939, 14.632], ["Al", 4.395, 6.939, 14.632], ["Al", 7.165, 6.939, 14.632], ["Al", 2.89, 2.266, 15.563], ["Al", 8.669, 2.266, 15.563], ["Sc", 5.78, 2.247, 15.613], ["Sc", 0.001, 2.246, 15.613], ["Al", 1.425, 4.64, 16.197], ["Al", 10.134, 4.64, 16.198], ["Al", 4.355, 4.64, 16.197], ["Al", 7.204, 4.64, 16.198], ["Al", 5.78, 6.943, 17.151], ["Sc", 2.89, 6.948, 17.166], ["Sc", 8.67, 6.948, 17.166], ["Al", 0.0, 6.942, 17.151], ["Al", 4.329, 2.228, 18.017], ["Al", 7.23, 2.228, 18.017], ["Al", 10.109, 2.228, 18.018], ["Al", 1.451, 2.228, 18.018], ["Sc", 0.0, 4.596, 18.776], ["Sc", 5.779, 4.596, 18.776], ["Al", 8.669, 4.593, 18.796], ["Al", 2.89, 4.593, 18.797], ["Al", 4.335, 6.942, 19.663], ["Al", 1.445, 6.942, 19.663], ["Al", 10.114, 6.942, 19.663], ["Al", 7.224, 6.942, 19.663], ["Al", 5.779, 2.24, 20.503], ["Al", 0.0, 2.24, 20.504], ["Sc", 8.669, 2.234, 20.493], ["Sc", 2.89, 2.234, 20.493], ["Al", 7.229, 4.601, 21.319], ["Al", 4.33, 4.601, 21.319], ["Al", 1.449, 4.6, 21.319], ["Al", 10.11, 4.6, 21.319], ["Al", 8.669, 6.955, 22.164], ["Al", 2.89, 6.955, 22.164], ["Sc", 0.0, 6.955, 22.162], ["Sc", 5.779, 6.955, 22.162]], "upper_crystal": {"fills_the_heights_above_A": 22.586, "vectors_A": [[-5.7793, 0.0, 0.0], [0.0, -7.0782, 0.0], [2.8897, -2.3594, 1.6684]], "atoms_A": [["Sc", 2.89, 6.965, 17.164], ["Al", 4.335, 6.965, 19.666], ["Al", 1.445, 6.965, 19.666], ["Al", 2.89, 4.606, 18.832]]}}, "run_times": ["r²SCAN relaxation between two leads, in our DFT code (156 atoms): 12 s on one H200.", "r²SCAN relaxation of a bicrystal and its third vector, in our DFT code, 4 runs (120 to 240 atoms): 41 to 235 s each on 32 vCPUs (AMD EPYC 9755, Intel Xeon).", "r²SCAN relaxation between two leads, in our DFT code, 2 runs (156 to 312 atoms): 166 to 460 s each on 32 vCPUs (AMD EPYC 9755).", "r²SCAN transmission in our DFT code (472 atoms): 427 s on one H100.", "PBEsol transmission in our DFT code (472 atoms): 393 s on one H100.", "LAK transmission in our DFT code (472 atoms): 4,113 s on one H100.", "r²SCAN transmission in our DFT code, 2 runs (236 atoms): 1,796 to 4,809 s each on 32 vCPUs (AMD EPYC 9755, Intel Xeon).", "PBEsol transmission in our DFT code, 2 runs (236 atoms): 2,206 to 3,732 s each on 32 vCPUs (AMD EPYC 9755, Intel Xeon).", "LAK transmission in our DFT code, 2 runs (236 atoms): 2,764 to 8,609 s each on 32 vCPUs (AMD EPYC, Intel Xeon)."]}